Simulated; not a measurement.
{"formula": "NaPu2Br6", "space_group": "R3", "property": "magnetic ground state among collinear orders", "method": {"name": "r²SCAN+rVV10", "program": "dft", "known_error": "On compounds of Ce, Yb and the actinides in our tests, it told rightly whether a magnet has a net moment or is an antiferromagnet in 29 of 41, and gave moments to 30 of 43 that have no magnetic order."}, "notes": ["The moments are spins alone, and a site's is that within a sphere whose radius is about 0.4 of its atom's shortest bond.", "A label such as Pu1 counts that element's sites, in the structure's order.", "The values with spin–orbit coupling rest on a further run, with no atom moved and the spins started along c. All the others leave it out. A small change in an actinide's spin doesn't show that the coupling matters little.", "A partly filled 5f shell has several states in r²SCAN, and a calculation can end in one that is up to 0.1 eV per atom above the lowest, with another gap and another ranking of the magnetic orders. In our tests, r²SCAN put plutonium's dihalides, Pu₂Cl₅ and Pu₂Br₅ 50 to 150 meV per atom below mixtures of the metal and the trihalide. That is doubtful, since a study of the phase diagram of Pu and PuCl₃ found no lower chloride (Los Alamos report LADC-5728).", "The moments on plutonium are the spins alone, without the orbital moment, which opposes the spin and is usually as large or larger. The real moments on plutonium, and their order, may be quite different, or they may vanish. With five 5f electrons plutonium's real moment is about 1 μB at most, and with six it is zero, so a larger spin here doesn't mean a larger real moment.", "r²SCAN puts the filled 5f levels of plutonium too high and the empty ones too low, so the real gap may be much wider than r²SCAN's, as it was by 1.5 to 2 eV in our tests of three dioxides.", "The ground state's two gaps alone don't show whether spin–orbit coupling has inverted the bands.", "With spin–orbit coupling a gap in r²SCAN+rVV10 is usually too narrow, unless the bands are inverted, so it needn't be nearer the real one than the gap without."], "caution": "Some of these results are doubtful; see the notes after them.", "values": {"magnetic_order": "ferromagnetic", "kind_of_order_is_decided_in_this_method": false, "net_moment_μB_per_formula_unit": 11.0, "magnetisation_T": 0.41, "site_moments_μB": {"Pu1": 5.15, "Pu2": 5.19}, "with_spin_orbit": {"sizes_of_spin_moments_μB": {"Pu": 5.01}, "net_spin_moment_μB_per_formula_unit": 10.74}, "without_it_on_the_same_k_points": {"sizes_of_spin_moments_μB": {"Pu": 5.17}, "net_spin_moment_μB_per_formula_unit": 11.0}, "list_of_orders_from_another_structure_or_filling": [{"order": "spins opposed in none of the Pu1–Pu2 pairs at 3.76 Å, none at 5.10 Å, all at 5.13 Å and all at 5.17 Å", "energy_meV_per_magnetic_atom": -49}, {"order": "parallel spins", "energy_meV_per_magnetic_atom": 0}, {"order": "spins opposed in none of the Pu1–Pu2 pairs at 3.76 Å, all at 5.10 Å, none at 5.13 Å and none at 5.17 Å", "energy_meV_per_magnetic_atom": 1.9}, {"order": "spins opposed in none of the Pu1–Pu2 pairs at 3.76 Å, all at 5.10 Å, none at 5.13 Å and all at 5.17 Å", "energy_meV_per_magnetic_atom": 9.3}, {"order": "spins opposed in all of the Pu1–Pu2 pairs at 3.76 Å, all at 5.10 Å, none at 5.13 Å and none at 5.17 Å", "energy_meV_per_magnetic_atom": 28}]}, "structure": {"cell": {"a": 7.31, "c": 20.054}, "sites": [["Na", "3a", 0, 0, 0], ["Pu", "3a", 0, 0, 0.3083], ["Pu", "3a", 0, 0, 0.496], ["Br", "9b", 0.0241, 0.3614, 0.5679], ["Br", "9b", 0.0192, 0.6595, 0.0684]], "relaxed_in": "r²SCAN+rVV10", "starting_structure": "a calculated one from the Alexandria database"}, "ground_state": {"method": "r²SCAN+rVV10", "program": "dft", "energy_above_hull_meV_per_atom": 48}, "notes_on_the_results": {"notes": ["Opposed spins lay about as low or lower in the rougher runs, and that order may not have been relaxed in the structure by which parallel spins then gained, so the kind of order isn't decided.", "By their coarse meshes of k-points, the list's energies can be several meV off.", "The runs in the list of orders had another structure, spin state or filling of the orbitals than the ground state, so their energies don't measure the coupling of its spins.", "This is the lowest state found from 19 collinear starts. The list's distances and energies, per Pu, are from rougher runs with fewer k-points, on one structure close to the final one. With the two compared states relaxed and with the full k-points, the best other state (spins opposed in none of the pairs at 3.76 Å, all at 5.10 Å, all at 5.13 Å and none at 5.17 Å) lies 3.4 meV per Pu higher. The list leaves out further states, from +83 up. In the list, the state at +28 is a metal.", "Parallel spins gain 112 meV per Pu on leaving the crystal's symmetry, under which the electrons share a degenerate level's orbitals equally. That comes from filling some of those orbitals rather than others, together with the distortion, and mostly from the filling if the atoms hardly move.", "Spin–orbit coupling, which the search of orders leaves out, splits an f shell's levels by itself, so the real crystal may gain nothing by distorting.", "A distortion to a lower symmetry strains the crystal by up to 1.1% and shifts atoms by up to 0.03 Å, which is averaged out in the structure that is given."]}}